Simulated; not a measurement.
{"formula": "Ba4Nb2O9", "space_group": "P6_3/m", "property": "point defect", "of": {"defect": "Mo on Nb's site"}, "method": {"name": "r²SCAN supercell at one k-point, searched from several starting structures in PBEsol, relaxed in VASP, given its energies by single points in our DFT code, corrected for its size, and set against HSE06's band edges", "program": "VASP 6.6.1 for the supercells' structures, with our DFT code for their energies, our DFT code for the band edges and the permittivity, and pydefect 0.10.1 for the correction", "known_error": "Twenty donors' levels were 0.15 eV from measured ones on average, but the seven deeper than 0.1 eV were 0.4 off and the worst 1.4; formation energies were 0.5 eV off for Schottky and Frenkel pairs, nearly all in halides, and a like calculation of neutral oxygen vacancies was 0.8 eV off. All those tests but the oxygen vacancies' had VASP's energies for the supercells, and not our DFT code's. The cells weren't relaxed again in our DFT code, which would usually change the energies only slightly. A capture's relaxation and emission peak are more sensitive to that."}, "notes": ["Charges from +1 to −3 were calculated, in a supercell of 90 atoms whose images lie 10.5 Å apart. There, at one mean-value k-point, away from Γ, VASP relaxed 15 defect structures with PBEsol, and then, with r²SCAN, the best at each charge that the defect held. A relaxation stops, often at its first step in the second functional, once it is predicted to gain under 4 meV more in the first or 8 meV in the second, and that gain is counted. One that runs out of steps may have up to 50 meV left. The size correction (after Kumagai and Oba) uses a static permittivity of 13 to 21 by axis.", "Where Mo has a partly filled d or f shell, its levels are less sure, since r²SCAN misplaces such a shell.", "Only the nearest neighbours are listed, so longer bonds may be left out. In such a compound of Nb, HSE06's gap may be too wide as well as too narrow, and the levels' depths err with it. The edges' error also passes into the formation energies of charged states, and of those with a shallow or localised carrier.", "The remaining notes are on the crystal's structure and ground state.", "In a wide-gap oxide of Ti, V, Nb, Ta, Mo or W, the gap in r²SCAN is typically 0 to 15% below the measured edge of absorption, by our tests."], "caution": "Some of these results are doubtful; see the notes after them.", "structure": {"cell": {"a": 6.089, "c": 16.547}, "sites": [["Ba", "2a", 0, 0, 0.25], ["Ba", "2b", 0, 0, 0], ["Ba", "4f", "1/3", "2/3", 0.1351], ["Nb", "4f", "1/3", "2/3", 0.6591], ["O", "6h", 0.4733, 0.0431, 0.25], ["O", "12i", 0.1101, 0.3553, 0.6088]], "relaxed_in": "r²SCAN", "starting_structure": "a calculated one from the Materials Project"}, "values": {"host_band_gap_eV": 5.16, "stable_charges": [1, 0, -1], "further_charges_may_be_stable": true, "transition_levels": [{"charges": "+1/0", "above_valence_band_eV": 3.52, "below_conduction_band_eV": 1.63}, {"charges": "0/-1", "above_valence_band_eV": 4.14, "below_conduction_band_eV": 1.02}], "formation_energy_with_fermi_level_at_valence_band_top_eV": {"+1": -3.03, "0": 0.49, "-1": 4.63}, "formation_energy_with_fermi_level_in_mid_gap_eV": -0.45, "growth_for_these_energies": {"favours_the_defect": "most", "chemical_potentials_from_elements_at_0_K_eV": {"Mo": -0.33, "Nb": -3.15}, "in_equilibrium_with": ["solid Ba₆Nb₂O₁₁ (structure by analogy)", "solid Ba₂MoO₅ (structure by analogy)", "solid Ba₃Mo₂O₇ (structure by analogy)"]}, "unpaired_electrons": {"+1": 0, "0": 1, "-1": 0}, "capture_of_a_carrier": {"charge_before": 0, "captures": "hole", "zero_phonon_line_eV": 3.52, "relaxation_energy_eV": 0.93, "mean_phonon_energy_meV": 72, "huang_rhys_factor": 12.8, "classical_barrier_to_nonradiative_capture_eV": 1.82, "emission_peak_if_radiative_eV": 2.6, "emission_width_at_300_K_eV": 0.65}}, "ground_state": {"method": "r²SCAN", "program": "our DFT code", "energy_above_hull_meV_per_atom": 0, "magnetic_order": "none"}, "notes_on_the_results": {"notes": ["Aligned by the mean electrostatic potential, HSE06's valence-band top lies 0.73 eV below r²SCAN's, and its conduction-band bottom 0.36 eV above r²SCAN's, whose gap is 4.07 eV with the supercell's settings. Unless it is said below, a deep level stays put while those edges move, so its depth changes by that edge's shift.", "The formation energies and levels are from single points in our DFT code with r²SCAN, at the same k-point, on the structures that VASP relaxed: the perfect cell's and the defect's at charges of +1, 0, −1, −2 and −3. The elements' energies are our DFT code's too, as the chemical potentials are. The structures, the spins, the orbitals that decide which states count and the relaxation that follows a capture are VASP's. So are r²SCAN's own gap and band edges above, and the energy by which the perfect crystal traps a carrier, which therefore compares only roughly with the energies here.", "At a charge of +1, it has 6 O at 1.81 to 2.09 Å, where Nb had 6 O at 1.89 to 2.17 Å. At a charge of 0, with one unpaired electron and 74% of the atoms' spin on one Mo, it has 6 O at 1.86 to 2.13 Å, where Nb had 6 O at 1.89 to 2.17 Å. At a charge of −1, it has 6 O at 1.89 to 2.13 Å, where Nb had 6 O at 1.89 to 2.17 Å. At a charge of −3, it has 6 O at 1.91 to 2.14 Å, where Nb had 6 O at 1.89 to 2.17 Å.", "At a charge of 0 the defect can capture a hole from the valence-band top, which frees 3.52 eV. The atoms then move, by 2.4 amu^½ Å in mass-weighted distance, and give 0.93 eV to phonons, so the emission peaks at 2.60 eV. Of that relaxation, 0.29 eV is the correction for the cell's size, mostly for the ions' polarisation beyond it. The motion and its forces are only those within the cell. By the forces that set off that motion, the phonons' mean energy is 72 meV, and so the Huang–Rhys factor is 13. That makes the band 0.61 eV wide at half its height in the cold, and 0.65 eV at 300 K. The two states' parabolas cross 1.8 eV up, which is the classical barrier to capture without light. Any error in HSE06's gap passes into these energies. Stiff modes rule the phonons' mean energy, so the Huang–Rhys factor is a lower bound. The hole is taken from its band's edge, though by this method it first traps itself in this crystal, by 0.92 eV, which would lower the zero-phonon line by as much. In our tests in GaN, this method's emission peaks were 0.15 to 0.9 eV too low.", "At a charge of −3, but for the move of the conduction-band bottom to HSE06's, electrons are bound hardly more deeply than in the perfect crystal, if at all, and may lie on the host. So that charge isn't counted. Whether a charge more negative than −1 is stable isn't known, since that turns on an energy that this method can't give.", "O₂ is taken as no richer than at 1000 K and 1 bar, and all else is at 0 K. With the Fermi level less than 3.03 eV above the valence-band top, or near enough to the conduction-band bottom, its energy may be below zero, and if so it would form until it had pushed the Fermi level back.", "At one or more charges, the potentials at the distant atoms, on which the correction for the supercell's size is aligned, disagree among themselves. So that correction is unusually uncertain there, and the values that it's likeliest to spoil aren't given."]}, "run_times": {"this_property": ["Our DFT code, r²SCAN single point, 7 runs: from 15 s (30 atoms, 32 k-points) to 3.8 min (90 atoms, 1 k-point, spin-polarised, charged cell) on 4 vCPUs, summing to 12 min.", "Our DFT code, HSE06 single point with band energies (30 atoms, 18 k-points, bands at 1 k-point): 1.8 min on 16 vCPUs (AMD EPYC).", "Our DFT code, r²SCAN single point with band energies (30 atoms, 50 k-points, bands at 4 k-points): 17 s on 4 vCPUs (AMD EPYC).", "Our DFT code, r²SCAN DFPT Γ-point phonons, permittivity and Born charges with their ground state (30 atoms, 32 k-points, further k-points of its own for the field's response): 1.8 min on 16 vCPUs (AMD EPYC).", "pydefect, finite-size charge corrections, 19 runs: 2 to 3 s each on 4 vCPUs, summing to 46 s.", "Its runs, timed or not, include those on the perfect crystal, and any on an element, but not those behind its hull of competing phases."]}}